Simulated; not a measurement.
{"formula": "Sr2Sb2O2Se3", "space_group": "C2/m", "property": "point defect", "of": {"defect": "Nd on Sr's site"}, "method": {"name": "r²SCAN supercell at one k-point, searched from several starting structures in PBEsol, corrected for its size, and set against HSE06's band edges, with the 4f electrons of Nd held in the core, as many as Nd³⁺ has", "program": "VASP 6.6.1, with our DFT code for the band edges and the permittivity, and pydefect 0.10.1 for the correction", "known_error": "This sort of defect wasn't checked systematically, but donors' levels deeper than 0.1 eV were 0.4 eV from measured ones on average, and anion vacancies' 0.6 eV; any level at which the 4f shell of Nd gains or loses an electron is missing, and so is any charge that needs one; formation energies were 0.5 eV off for Schottky and Frenkel pairs, nearly all in halides, and a like calculation of neutral oxygen vacancies was 0.8 eV off."}, "notes": ["O₂ is taken as no richer than at 1000 K and 1 bar, and all else is at 0 K.", "This Nd has its usual valence at a charge of +1, so at −1 the last electrons may be trapped on the host's atoms beside it. Only the nearest neighbours are listed, so longer bonds may be left out.", "The remaining notes are on the crystal's structure and ground state.", "A measured crystal that otherwise matches it is reported with a distortion to a lower symmetry, which the calculated one lacks."], "caution": "Some of these results are doubtful; see the notes after them.", "values": {"host_band_gap_eV": 1.16, "stable_charges": [1, -1], "transition_levels": [{"charges": "+1/-1", "above_valence_band_eV": 0.86, "below_conduction_band_eV": 0.3}], "formation_energy_with_fermi_level_at_valence_band_top_eV": {"+1": 0.17, "-1": 1.89}, "formation_energy_with_fermi_level_in_mid_gap_eV": 0.75, "growth_for_these_energies": {"favours_the_defect": "most", "chemical_potentials_from_elements_at_0_K_eV": {"Nd": -5.47, "Sr": -4.26}, "in_equilibrium_with": ["elemental Sb", "solid Sr₃Sb₄Se₉ (structure by analogy)", "solid Nd₂O₂Se from the Materials Project", "solid Nd₃Sb₅O₁₂ from the Materials Project"]}}, "structure": {"cell": {"a": 13.394, "b": 4.036, "c": 9.561, "beta": 123.43}, "sites": [["Sr", "4i", 0.1021, 0, 0.3938], ["Sb", "4i", 0.3082, 0, 0.8553], ["O", "4i", 0.3137, 0, 0.6547], ["Se", "2a", 0, 0, 0], ["Se", "4i", 0.3686, 0, 0.2966]], "relaxed_in": "r²SCAN", "starting_structure": "a calculated one from the Alexandria database"}, "ground_state": {"method": "r²SCAN", "program": "our DFT code", "energy_above_hull_meV_per_atom": 0, "magnetic_order": "none"}, "notes_on_the_results": {"notes": ["By its imaginary polar vibration the perfect crystal would distort at 0 K, and these numbers are for the undistorted form.", "Charges from +1 to −1 were calculated, in a supercell of 54 atoms whose images lie 10.1 Å apart. There, at one mean-value k-point, away from Γ, VASP relaxed eleven defect structures with PBEsol, and then, with r²SCAN, the best at each charge that the defect held. A relaxation stops, often at its first step in the second functional, once it is predicted to gain under 4 meV more in the first or 8 meV in the second, and that gain is counted. One that runs out of steps may have up to 50 meV left. The size correction (after Kumagai and Oba) uses a static permittivity taken as 9 to over 200 by axis. In our DFT code's perturbation theory with r²SCAN a polar vibration is imaginary, at 20i cm⁻¹, so the crystal has no static permittivity of its own, and that vibration is taken as real and very soft.", "Aligned by the mean electrostatic potential, HSE06's valence-band top lies 0.16 eV below r²SCAN's, and its conduction-band bottom 0.07 eV above r²SCAN's, whose gap is 0.93 eV with the supercell's settings. These values leave out spin–orbit coupling, which narrows the ground state's gap by 0.06 eV. Unless it is said below, a deep level stays put while those edges move, so its depth changes by that edge's shift.", "The level (+1/−1) takes more than one electron at once (negative U), and there the charge 0 lies 0.30 eV higher by a hydrogen-like estimate.", "At a charge of +1, it has 3 O at 2.34 to 2.41 Å and 5 Se at 3.17 to 3.36 Å, where Sr had 3 O at 2.48 to 2.54 Å and 5 Se at 3.22 to 3.42 Å. At a charge of −1, it has 3 O at 2.34 to 2.37 Å and 4 Se at 3.05 to 3.49 Å, where Sr had 3 O at 2.48 to 2.54 Å and 5 Se at 3.22 to 3.42 Å (of which 1 Se is now 3.71 Å away), and one Se atom has moved 0.8 Å off its site.", "The 4f electrons of Nd are held in the core, so any band edge, level or trapping that they would bring is left out. At a charge of −1 the extra electrons spread widely from each of the search's usual starting structures that settled in PBEsol, whose conduction band lies too low. So four distorted starting structures were relaxed again at a k-point where that band lies 0.60 eV higher. The lowest structure that kept those electrons localised was relaxed in r²SCAN at the usual k-point, and kept them there too.", "The remaining notes are on the crystal's structure and ground state.", "Without spin–orbit coupling, a narrow gap in r²SCAN of a compound of Sb, Te, Hg or Tl can be too wide as well as too narrow."]}, "run_times": {"this_property": ["Our DFT code, r²SCAN single point (9 atoms, 48 k-points): 8 s on 4 vCPUs (Intel Xeon).", "Our DFT code, HSE06 single point with band energies (9 atoms, 81 k-points, bands at 6 k-points): 87 s on 16 vCPUs (AMD EPYC).", "Our DFT code, r²SCAN single point with band energies (9 atoms, 108 k-points, bands at 4 k-points): 9 s on 4 vCPUs (AMD EPYC).", "Our DFT code, r²SCAN DFPT Γ-point phonons, permittivity and Born charges with their ground state (9 atoms, 108 k-points, 375-point k-mesh for the density and further k-points of its own for the field's response): 7.3 min on 16 vCPUs (Intel Xeon).", "Our DFT code, r²SCAN DFPT Γ-point phonons with their ground state (9 atoms, 432 k-points): 4.2 min on 16 vCPUs (Intel Xeon).", "pydefect, finite-size charge corrections, 11 runs: 2 to 4 s each on 4 vCPUs (AMD EPYC), summing to 39 s.", "Its runs, timed or not, include those on the perfect crystal, and any on an element, but not those behind its hull of competing phases."]}}